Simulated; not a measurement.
{"formula": "ScCuSi2", "space_group": "Cmcm", "property": "orbital make-up of the electronic states", "method": {"name": "r²SCAN, with Löwdin's projections of the states", "program": "our DFT code", "known_error": "In our tests on 61 crystals, our DFT code and VASP agreed within 0.05 eV on a centre and 1 point on a share nine times in ten, but another choice of orbitals often changes a share by 10 to 60% of itself, and typically moves a centre by 0.1 eV, or by 0.3 for an early metal's d and 0.7 for a metal's p."}, "notes": ["Our DFT code projects the states on free atoms' orbitals, made orthogonal by Löwdin's method, and our own script averages over energy, so counts and shares are approximate.", "A shell's centre is the mean energy of the middle 80% of its filled states, over all its element's atoms, and its marks are the means around their 10% and 90% points. Its count includes its share of the bonds, so a formally empty shell has one too.", "Energies are from the Fermi level, and states are counted down to −12 eV, or −17 for Sc 3d and Si 3p. A shell may have gaps between its marks, so its centre is a mean and needn't be a level. Weight in a distant band can pull a mark far out, and the centre too.", "Densities of states are of both spins, and are converged to about 5%, except beside narrow peaks and in dips. Those at the Fermi level are averaged over about 0.1 eV, so beside a steep edge they take in its tail.", "The rest of the states lies in shells that aren't named, such as most elements' outer s, or in no orbital, as between the atoms. Most metals' empty p shells aren't projected on, so their neighbours' counts and shares take in part of that weight.", "The d shell of Sc is wide enough to take in part of the neighbours' states, so its weight in the filled states and at the Fermi level can be too high."], "structure": {"cell": {"a": 3.77, "b": 16.708, "c": 3.906}, "sites": [["Sc", "4c", 0, 0.0989, 0.25], ["Cu", "4c", 0, 0.7484, 0.25], ["Si", "4c", 0, 0.3296, 0.25], ["Si", "4c", 0, 0.465, 0.25]], "relaxed_in": "r²SCAN", "starting_structure": "a calculated one from the Alexandria database"}, "values": {"filled_shells": {"Sc 3d": {"electrons_per_atom": 2.0, "centre_eV": -2.54, "lower_mark_eV": -7.4, "upper_mark_eV": -0.5}, "Cu 3d": {"electrons_per_atom": 9.7, "centre_eV": -4.41, "lower_mark_eV": -5.6, "upper_mark_eV": -3.0}, "Si 3p": {"electrons_per_atom": 3.2, "centre_eV": -4.6, "lower_mark_eV": -8.7, "upper_mark_eV": -1.6}}, "states_at_the_fermi_level_per_eV_per_atom": 0.22, "mean_states_per_eV_per_atom_in_ranges_from_the_fermi_level": {"−1.5 to 0 eV": 0.26, "−0.3 to 0 eV": 0.2, "0 to 0.3 eV": 0.29, "0 to 1.5 eV": 0.47}, "shares_at_the_fermi_level_percent": {"Sc 3d": 45, "Si 3p": 33, "Cu 3d": 6, "the rest": 17}, "states_at_the_fermi_level_per_eV_per_atom_of_its_element": {"Sc 3d": 0.39, "Cu 3d": 0.049, "Si 3p": 0.14}}, "ground_state": {"method": "r²SCAN", "program": "our DFT code", "energy_above_hull_meV_per_atom": 74, "magnetic_order": "none"}, "notes_on_the_results": {"notes": ["Within 1.5 eV of the Fermi level the density of states, per eV and atom and averaged over about 0.1 eV, is highest (0.65) at the upper end of that range. Within 1.5 eV of the Fermi level it is lowest (0.19) at −0.05 eV."]}, "run_times": {"this_property": ["Our DFT code, r²SCAN single point with density of states (8 atoms, 900 k-points, 5,508-point k-mesh for the density of states): 25 s on 16 vCPUs (AMD EPYC)."]}}